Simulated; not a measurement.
{"formula": "Ca2Mg2CuP3", "space_group": "P6_3/mmc", "property": "effective masses", "method": {"name": "r²SCAN without spin–orbit coupling or phonons, as the bare bands' conductivity masses, averaged over each edge's carriers at 300 K", "program": "The DFT code and BoltzTraP2 26.3.1", "known_error": "In our tests against HSE06 with spin–orbit coupling, r²SCAN's mean masses were 8% off for the electrons of 12 semiconductors and 13% off for the holes of nine, which were mostly too light."}, "notes": ["A carrier's mass is the harmonic mean over directions.", "The distance to the next band is the least at one k-point, among the states within 0.1 eV of the edge.", "Spin–orbit coupling splits a degenerate valence top, and can make the holes' density-of-states mass lighter."], "structure": {"cell": {"a": 4.142, "c": 21.77}, "sites": [["Ca", "4e", 0, 0, 0.1615], ["Mg", "4f", "1/3", "2/3", 0.543], ["Cu", "2c", "1/3", "2/3", 0.25], ["P", "2d", "1/3", "2/3", 0.75], ["P", "4f", "1/3", "2/3", 0.0796]], "relaxed_in": "r²SCAN", "starting_structure": "a calculated one, made by putting other elements into a structure from the Materials Project or the Crystallography Open Database and relaxing it with the learned potential PET-OMat"}, "values": {"electron_mass_mₑ": 0.4, "electron_masses_by_direction_mₑ": {"in the ab plane": 0.32, "along c": 0.86}, "electron_density_of_states_mass_mₑ": 1.1, "effective_density_of_conduction_states_at_300_K_per_cm3": 3e+19, "conduction_bottom_at": "M", "distance_to_the_next_conduction_band_eV": 0.0, "hole_mass_mₑ": 0.41, "hole_masses_by_direction_mₑ": {"in the ab plane": 0.27, "along c": 14}, "hole_density_of_states_mass_mₑ": 1.1, "effective_density_of_valence_states_at_300_K_per_cm3": 3e+19, "valence_top_at": "Γ", "distance_to_the_next_valence_band_eV": 0.0}, "ground_state": {"method": "r²SCAN", "program": "dft", "energy_above_hull_meV_per_atom": 15, "magnetic_order": "none"}, "notes_on_the_results": {"notes": ["Two bands meet at the valence top.", "The remaining notes are on the crystal's structure and ground state.", "At its size, the gap in r²SCAN is typically 20 to 40% too narrow, by our tests, and can be under half the real one."]}, "run_times": {"this_property": ["r²SCAN single point with band energies (16 atoms, 128 k-points, bands at 28 k-points): 20 s on 4 vCPUs (AMD EPYC).", "r²SCAN single point with band energies, 5 runs (16 atoms, 128 k-points): from 16 s (bands at 116 k-points) to 42 s (bands at 99 k-points) on 16 vCPUs (AMD EPYC), summing to 2.0 min.", "BoltzTraP2, band interpolation and Boltzmann transport (16 atoms, 8 bands, 380 irreducible k-points): 13 s on 4 vCPUs (Intel Xeon).", "Together these used 34 vCPU-minutes."]}}